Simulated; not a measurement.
{"material": "amorphous Ga₀.₈Ta₀.₂O₁.₇ on monolayer WS₂", "family": "amorphous insulators on monolayer channels", "design": {"channel": "WS2", "host": "Ga", "guest": "Ta", "share": 0.2, "nitrogen": 0}, "what": "band alignment of amorphous Ga₀.₈Ta₀.₂O₁.₇ and monolayer WS₂, as the mean of 16 stacks", "method": "A stack is periodic, with one perfect trigonal prismatic sheet of 12 formula units between the two faces of a film of the insulator. The film was melted and quenched alone by the learned potential PET-MAD, with every mass set to 25 u, and four hydrogens on each face, which extra anions balance (two H₂O in an oxide). Restraints kept it within 21 Å, the anions apart, and each hydrogen on an anion near its face. That potential, with D3's dispersion, laid the sheet on the film and set the stack's height. Then r²SCAN+rVV10 relaxed its atoms for up to about eight steps at Γ, and r²SCAN at one other k-point lined up the sheet and the film's middle by the potentials at their atoms. The insulator's edges are medians over 6 cells of the glass alone, which PET-MAD quenched and r²SCAN relaxed. They are from PBE0 with 1/ε∞ of exact exchange, in one snapshot of PET-MAD's zero-point and 300 K vibrations. The sheet is cut from the 2H crystal, as r²SCAN+rVV10 relaxes that. Its edges are the free sheet's in HSE06, each moved as spin–orbit coupling moves r²SCAN's. The code is our DFT code, but for the crystal, the spin–orbit shifts and the glass's ε∞, which are VASP's. The optical permittivity is from r²SCAN in VASP.", "check_against_measurements": {"summary": "This method failed its check, against 20 barriers for holes by photoemission on MoS₂ and WS₂ of one or more layers. A change of insulator was 1.31 eV off (root mean square), where 0.5 was allowed and predicting no change gives 1.28. The values were 1.0 eV off, and the worst, one each of TiO₂ and ZnO, 2.5 eV. Three changes of channel on silica were 0.95 eV off, against 0.57. Six conduction edges by internal photoemission were from 0.4 eV too low to 1.4 eV too high. These figures are from before hydrogen was tethered to the anions in the melt. The channel's gap, which the barrier for electrons subtracts, is unchecked, as are the density, the permittivity and the bonds.", "properties": {}}, "caveats": ["The barriers rest on the dipoles of the film's faces, which the potential and the assumed amount of hydrogen set, and the standard errors leave that out. The potential feels no long-range field, and nothing keeps a film unpolarised. So a stack's barriers are for the film's middle, between faces whose own can differ by 2 eV. An insulator that is grown on a sheet may meet it quite differently, and its screening of the sheet's gap isn't included.", "A stack has a gap if r²SCAN gives it over 0.3 eV at its one k-point. The others are averaged in, and the mean is unsound if they are the majority.", "By our own rule, a cell is partly crystallised if its cations' strongest Bragg peak is over half a perfect crystal's. Glassy ones have 0.15 to 0.4 of it, and some lie between.", "The hybrid's gaps of these glasses can miss those of real films by about 2 eV either way. Silica's is 9.9 eV against a measured 8.9 (Afanas'ev and Stesmans, 2000).", "The quick quench leaves defects in some films, such as molecules of water, or silicon with under four anions."], "percent_of_stacks_with_a_gap": 100.0, "channel_gap_ev": 2.09, "values": {"electron_barrier_ev": 0.358, "hole_barrier_ev": 3.028, "insulator_gap_ev": 5.476, "density_g_cm3": 5.512, "optical_permittivity": 3.398}, "standard_errors_of_sampling": {"electron_barrier_ev": 0.105, "hole_barrier_ev": 0.104, "insulator_gap_ev": 0.048, "density_g_cm3": 0.052, "optical_permittivity": 0.037}, "standard_deviation_between_stacks_ev": 0.391, "with_the_glass_edges_from": {"r2scan": {"electron_barrier_ev": -0.342, "hole_barrier_ev": 1.654}, "hse06": {"electron_barrier_ev": 0.032, "hole_barrier_ev": 2.431}, "dielectric_dependent_pbe0_at_rest": {"electron_barrier_ev": 0.516, "hole_barrier_ev": 3.13}}, "partly_crystallised_but_counted_with_the_rest": {"stacks": "0 of 16", "cells_of_the_glass": "0 of 6"}, "estimate_for_four_sheets": {"how": "No such stack was calculated. Four free sheets' edges are placed by the potentials at their outermost sheet's atoms, in the monolayer's line-up. They are from a 6×6 k-mesh, which can widen the gap by about 0.1 eV.", "electron_barrier_ev": 0.393, "hole_barrier_ev": 3.409, "channel_gap_ev": 1.674}, "definitions": "The barrier for holes is the channel's valence edge less the insulator's, and that for electrons is the insulator's conduction edge less the channel's. By our own rule, the glass's valence edge passes over one filled level for every 20 anions, which in oxides usually puts it 0.2 to 0.7 eV under the highest, and with nitrogen can put it further. Its conduction edge passes over up to as many empty levels that are spread over fewer than ten atoms.", "run_times": ["r²SCAN and HSE06 on the channel in our DFT code, 2 runs (3 to 12 atoms): 22 to 28 s each on 16 vCPUs (AMD EPYC, Intel Xeon).", "melt, quench and vibrations of the glass with PET-MAD, 6 runs (119 atoms): 1,304 to 4,100 s each on 4 vCPUs (AMD EPYC, Intel Xeon).", "r²SCAN relaxation of the glass in our DFT code, 6 runs (119 atoms): 457 to 924 s each on 16 vCPUs (AMD EPYC, Intel Xeon).", "levels of the glass in our DFT code, once with HSE06 and twice with dielectric-dependent PBE0, 6 runs (119 atoms): 410 to 1,255 s each on 16 vCPUs (AMD EPYC, Intel Xeon).", "melt and quench of the film with PET-MAD, 16 runs (136 atoms): 1,053 to 2,653 s each on 4 vCPUs (AMD EPYC, Intel Xeon).", "relaxation of the sheet on the film with PET-MAD and D3, 16 runs (172 atoms): 337 to 1,108 s each on 4 vCPUs (AMD EPYC, Intel Xeon).", "r²SCAN+rVV10 relaxation of the stack in our DFT code, 16 runs (172 atoms): 67 to 192 s each on 16 vCPUs (AMD EPYC, Intel Xeon)."]}